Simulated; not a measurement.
{"formula": "AgGa2Sn", "space_group": "C2/c", "property": "electric field gradients and quadrupole couplings", "method": {"name": "r²SCAN", "program": "dft", "known_error": "In our tests on 74 crystals, 83 quadrupole couplings of various elements lay typically 10% from the measured ones, and within 25% four times in five, though small ones can be far off."}, "notes": ["The gradients are for atoms at rest. Vzz is the tensor's principal value of largest size. A coupling is the size of eQVzz/h, for the isotope's tabulated quadrupole moment Q (Stone, IAEA, INDC(NDS)-0833, 2021).", "Spin–orbit coupling is left out, which can move the gradients at and beside Sn. In our tests it moved some heavy elements' by next to nothing, and Bi's in Bi₂Se₃ by over half.", "The remaining notes are on the crystal's structure and ground state.", "r²SCAN puts grey tin, the reference for Sn, about 0.1 eV per atom too far below white tin, the metal (against the real difference in Mehl et al., arXiv:2010.07168). So a metal's formation energy can be about 0.1 eV too high for each Sn atom, as our fit to measured intermetallics also finds, with a wide scatter. That changes its energy above the hull only where elemental Sn is a competing phase."], "caution": "Some of these results are doubtful; see the notes after them.", "structure": {"cell": {"a": 6.62, "b": 11.276, "c": 5.484, "beta": 125.67}, "sites": [["Ag", "4e", 0, 0.0123, 0.25], ["Ga", "8f", 0.0744, 0.2092, 0.0346], ["Sn", "4e", 0, 0.4261, 0.25]], "relaxed_in": "r²SCAN", "starting_structure": "a calculated one from the Alexandria database"}, "values": {"sites": {"Ag": {"Vzz_1e21_V_per_m2": 5.35, "asymmetry": 0.73}, "Ga": {"Vzz_1e21_V_per_m2": 4.08, "asymmetry": 0.72, "Vzz_axis": "at 78° to its shortest bond (to Ga)", "isotope": "69Ga", "quadrupole_coupling_size_MHz": 16.9, "highest_NQR_line_MHz": 9.15}, "Sn": {"Vzz_1e21_V_per_m2": 8.48, "asymmetry": 0.18}}}, "ground_state": {"method": "r²SCAN", "program": "dft", "energy_above_hull_meV_per_atom": 130, "magnetic_order": "none"}, "notes_on_the_results": {"notes": ["By Löwdin's projections, Ga's p orbital along the axis of Vzz holds 0.58 electrons, and the two across it 0.72 each on average. These counts move charge from anions to cations, so they compare only between sites with like neighbours, and to about 0.03 electron. In our tests an imbalance of under 0.2 electron followed the gradient poorly.", "At Ag and Sn, a coarser mesh of k-points may change the gradient by up to a quarter, or by 0.04 × 10²¹ V/m² where it is small."]}, "run_times": {"this_property": ["r²SCAN single point with electric field gradients, 2 runs (8 atoms): 26 s (1,152 k-points) and 68 s (2,400 k-points) on 16 vCPUs (Intel Xeon).", "r²SCAN single point (8 atoms, 576 k-points): 26 s on 16 vCPUs (Intel Xeon).", "Together these used 32 vCPU-minutes."]}}